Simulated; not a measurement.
{"formula": "Ti2Co2CuAl5", "space_group": "P4/mbm", "property": "optical response and colour of a metal", "method": {"name": "r²SCAN", "program": "dft", "known_error": "In our tests on 21 metals, its reflectance near 633 nm missed the measured one by 4 percentage points in the median, but by 19 to 28 in copper, TiN and AuAl₂, and in an earlier test by 38 in VN."}, "notes": ["The spectrum is that of independent particles, without local fields or spin–orbit coupling. The free electrons' damping isn't calculated, but taken as 0.1 eV. The transitions between bands are smeared by 0.1 eV, and their lifetimes, which would smooth peaks and dips, are left out.", "A reflectance is a flat surface's at normal incidence, and the colour is that of its mirror reflection in daylight. They and ε are means over polarisations. The film is free-standing and has that mean ε, and the sunlight is AM1.5G. The sphere is far smaller than the wavelength, and a value for a range is a mean over photon energy. The dip is the lowest clear local minimum from 390 to 750 nm, and its place is only rough.", "The lowest plasmon is taken as the first energy at which ε₁ rises through zero with an ε₂ under 2, or under 5 if that zero is sharp. The strongest peak of energy loss can lie far higher. Over 8 eV ε₁ often grazes zero, so the plasmon can be many eV wide, and another zero could have counted. Its energy hasn't been tested against measurement.", "The remaining notes are on the crystal's structure and ground state.", "r²SCAN puts the magnetic metals Cr, Fe and Co too low in energy beside many of their compounds, so one that has been made can seem unstable, most of all where that element is among its competing phases."], "structure": {"cell": {"a": 8.55, "c": 3.85}, "sites": [["Ti", "4g", 0.176, 0.676, 0], ["Co", "4g", 0.3837, 0.8837, 0], ["Cu", "2a", 0, 0, 0], ["Al", "2c", 0, 0.5, 0.5], ["Al", "8j", 0.0696, 0.2067, 0.5]], "relaxed_in": "r²SCAN", "starting_structure": "a calculated one from the Alexandria database"}, "values": {"unscreened_plasma_energy_of_free_electrons_eV": 2.34, "least_unscreened_plasma_energy_over_polarisations_eV": 2.27, "polarisation_of_plasmon_and_onset": "none, as they are those of the mean ε", "lowest_plasmon_eV": 16.91, "interband_onset_eV": null, "reflectance_percent": {"450 nm": 52, "550 nm": 53, "633 nm": 59, "650 nm": 60}, "permittivity_at_633_nm": {"ε1": -3.4, "ε2": 23}, "dip_in_reflectance": {"wavelength_nm": 510, "reflectance_percent": 49}, "interband_ε2": {"0.5 eV": 57, "0.75 eV": 44, "1 eV": 42, "1.25 eV": 50, "1.5 eV": 38, "2 eV": 22, "3 eV": 19, "5 eV": 9.6}, "plasmonic_quality_−ε1/ε2_at_633_nm": 0.15, "colour_CIELAB": {"L*": 78, "a*": 5, "b*": 2, "C*": 5}, "sunlight_absorbed_by_an_opaque_piece_percent": 41, "daylight_through_a_10_nm_film_percent": 23, "width_of_hyperbolic_range_eV": 0.0, "absorption_of_a_small_sphere_in_water_um2_per_um3": {"400 to 700 nm": 13, "700 to 1350 nm": 3.4}, "mean_interband_ε2_from_800_to_2500_nm": 46}, "ground_state": {"method": "r²SCAN", "program": "dft", "energy_above_hull_meV_per_atom": 118, "magnetic_order": "none"}, "notes_on_the_results": {"notes": ["The free electrons' plasma energy is 2.34 eV (2.3 across c and 2.5 along c). The mean ε₁ first rises through zero at 0.26 eV, but with an ε₂ of 97 that is too damped to count as a plasmon. The lowest zero that is sharp, or has little loss, is the plasmon at 16.91 eV.", "The mean ε₂ of the transitions between bands is already over 1 at 0.3 eV, the lowest energy that is looked at, so no onset is given. A clear window, in which it stays under 1 just above the plasmon, is looked for only where the plasmon lies under 5 eV.", "At 633 nm, depending on the polarisation, it reflects 59% across c and 57% along c, a contrast of 2 points.", "The absorption of a small sphere of it in water has no strong, clear peak between 0.5 and 5 eV, but rises to 54 μm² per μm³ by 5 eV. The sphere's plasmon needs ε₁ near −3.5 and a small ε₂.", "From 2.58 eV to 3.10 eV, ε₁ is negative for one polarisation and positive for another, and that is the widest of several such stretches. But to count as hyperbolic it has to be larger in size than ε₂ in both, and no such range is 0.05 eV wide. Within that stretch it comes nearest at 2.92 eV, where ε is 2.0 + 18i across c and −4.2 + 21i along c."]}, "run_times": {"this_property": ["r²SCAN single point with independent-particle optics (20 atoms, 275 k-points, 222 bands, k·p interpolation between the k-points): 3.8 min on 4 vCPUs (Intel Xeon)."]}}